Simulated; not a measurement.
{"formula": "Zr3InS", "space_group": "C2/m", "property": "plasma frequency and Fermi velocity", "method": {"name": "r²SCAN", "program": "The DFT code and BoltzTraP2 26.3.1", "known_error": "In our tests on 28 metals, its plasma frequencies missed the measured ones by 13% in the median and were mostly too high, most of all in the magnets Fe and FeSn, at 1.7 and 2.6 times the measured."}, "notes": ["BoltzTraP2 interpolated the bands from 2067 irreducible k-points. The sums over the Fermi surface are at 300 K, without spin–orbit coupling. The plasma frequency is Drude's, unscreened. All electrons are taken to have one mean free path λ, which isn't calculated. Correlations that make electrons heavier are left out."], "structure": {"cell": {"a": 14.052, "b": 3.61, "c": 8.363, "beta": 95.3}, "sites": [["Zr", "4i", 0.0351, 0, 0.2543], ["Zr", "4i", 0.2545, 0, 0.6626], ["Zr", "4i", 0.3788, 0, 0.0508], ["In", "4i", 0.4056, 0, 0.4371], ["S", "4i", 0.1967, 0, 0.1351]], "relaxed_in": "r²SCAN", "starting_structure": "a calculated one from the Alexandria database"}, "values": {"plasma_frequency_eV": 3.09, "rms_fermi_velocity_1e5_m_per_s": 4.02, "resistivity_times_mean_free_path_1e-16_ohm_m2": 21.6, "lowest_plasma_frequency_eV": 1.75, "highest_plasma_frequency_eV": 4.44, "resistivity_times_mean_free_path_along_best_axis_1e-16_ohm_m2": 10.3, "resistivity_times_mean_free_path_along_worst_axis_1e-16_ohm_m2": 63.2}, "ground_state": {"method": "r²SCAN", "program": "dft", "energy_above_hull_meV_per_atom": 54, "magnetic_order": "none"}, "notes_on_the_results": {"notes": ["The plasma frequency is 4.44 eV along b, 2.43 at 16° from a and 1.75 at 16° from the normal to the ab plane, with a root mean square of 3.09. On their own k-mesh, these sums have 0.48 states per eV and atom at the Fermi level.", "The resistivity times λ is 10.3 × 10⁻¹⁶ Ω m² along b, 39.2 at 11° from a and 63.2 at 11° from the normal to the ab plane, with a harmonic mean of 21.6.", "The remaining notes are on the crystal's structure and ground state.", "Another structure of this formula, one from Alexandria in space group Cmcm, lies 46 meV per atom below the crystal."]}, "run_times": {"this_property": ["r²SCAN single point with band energies, 7 runs (10 atoms, 240 k-points): from 11 s (bands at 111 k-points) to 54 s (bands at 2,067 k-points) on 16 vCPUs (Intel Xeon), summing to 3.1 min.", "BoltzTraP2, band interpolation and Boltzmann transport, 4 runs (10 atoms, 7 bands): from 4 s (111 irreducible k-points) to 18 s (2,067 irreducible k-points) on 4 vCPUs (AMD EPYC), summing to 33 s.", "Together these used 52 vCPU-minutes."]}}